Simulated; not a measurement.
{"formula": "Ti4TaPt5", "space_group": "P4/mmm", "property": "relaxed structure and formation energy", "method": {"name": "r²SCAN", "program": "dft", "known_error": "On alloys and other crystals with few anions or none in our tests, it missed measured formation enthalpies by 0.05 eV per atom and volumes by 1.5% on average. Its competing phases and elements may have used any of our builds. Put on one zero, their energies agreed within 0.13 meV per atom in nine of ten, but about one magnetic run in fifty ended in another state."}, "notes": ["A learned potential took the relaxation's first steps, and DFT finished it. No distortion of lower symmetry was looked for, except any that an order of spins or orbitals brings, so the crystal may be unstable against one.", "The values with spin–orbit coupling rest on a further run, with no atom moved and the spins started along c. All the others leave it out.", "The hull is built from a list of measured and predicted phases of these elements, in the same method. Most of those were relaxed by a learned potential and then loosely by DFT, which in a few left the potential's cell as it was.", "In our tests the cohesive energies of 22 transition metals missed by 0.4 eV per atom on average, and a compound carries its elements' errors in proportion.", "The states at the Fermi level are averaged over about 0.1 eV.", "A label such as Ti1 counts that element's sites, in the structure's order.", "The formation energy is relative to ω-Ti (lower in r²SCAN than its usual form), bcc Ta and fcc Pt.", "Our list of phases has no other structure of this formula, so none was compared.", "r²SCAN can give a metal moments that are too large, or that the real one lacks, and can choose the wrong order."], "caution": "Some of these results are doubtful; see the notes after them.", "values": {"formation_energy_eV_per_atom": -0.929, "energy_above_hull_meV_per_atom": 14, "cohesive_energy_eV_per_atom": 6.44, "band_gap_eV": 0.0, "states_at_fermi_level_per_eV_per_atom": 0.56, "unenhanced_sommerfeld_coefficient_mJ_per_K2_per_mol_of_atoms": 1.32, "density_g_per_cm3": 14.42, "volume_Å3_per_atom": 15.52, "magnetic_order": "antiferromagnetic", "kind_of_order_is_decided_in_this_method": false, "net_moment_μB_per_formula_unit": 0.0, "formation_energy_with_spin_orbit_eV_per_atom": -0.922, "band_gap_with_spin_orbit_eV": 0.0, "states_at_fermi_level_with_spin_orbit_per_eV_per_atom": 0.57, "dimensions_of_bonding": 3, "is_polar": false, "nearest_neighbours_Å": {"Ti–Pt": 2.77, "Ta–Ta": 2.81}, "neighbours": {"Ti1": "8 Pt (4 at 2.78 and 4 at 2.79 Å) and 4 Ti at 2.81 Å [cuboctahedron]", "Ti2": "8 Pt (4 at 2.77 and 4 at 2.78 Å) and 4 Ti at 2.81 Å [cuboctahedron]", "Ta": "4 Ta at 2.81 Å and 8 Pt at 2.84 Å [cuboctahedron]", "Pt1": "8 Ti at 2.78 Å and 4 Pt at 2.81 Å [cuboctahedron]", "Pt2": "4 Ti at 2.79 Å, 4 Pt at 2.81 Å and 4 Ta at 2.84 Å [cuboctahedron]", "Pt3": "8 Ti (4 at 2.77 and 4 at 2.78 Å) and 4 Pt at 2.81 Å [cuboctahedron]"}, "shortest_distances_of_other_pairs_Å": {"Ti–Ta": 3.99}, "lowest_mixture_of_other_formulas": [{"formula": "TiPt", "space_group": "P2_1/m", "share_of_atoms": 0.8, "formation_energy_eV_per_atom": -1.005, "structure_is_by_analogy": true}, {"formula": "TaPt", "space_group": "P4/mmm", "share_of_atoms": 0.2, "formation_energy_eV_per_atom": -0.69, "structure_is_by_analogy": true}], "energy_above_that_mixture_meV_per_atom": 14}, "structure": {"cell": {"a": 2.811, "c": 19.633}, "sites": [["Ti", "2g", 0, 0, 0.2033], ["Ti", "2g", 0, 0, 0.4011], ["Ta", "1a", 0, 0, 0], ["Pt", "1d", 0.5, 0.5, 0.5], ["Pt", "2h", 0.5, 0.5, 0.1035], ["Pt", "2h", 0.5, 0.5, 0.3025]], "relaxed_in": "r²SCAN", "before_relaxation": {"source": "a calculated one from the Alexandria database", "space_group": "P4/mmm", "cell": {"a": 2.832, "c": 19.652}, "sites": [["Ti", "2g", 0, 0, 0.2038], ["Ti", "2g", 0, 0, 0.4013], ["Ta", "1a", 0, 0, 0], ["Pt", "1d", 0.5, 0.5, 0.5], ["Pt", "2h", 0.5, 0.5, 0.1038], ["Pt", "2h", 0.5, 0.5, 0.3027]]}}, "notes_on_the_results": {"notes": ["The magnetic order is undecided, since the lowest states are too close to rank with confidence."]}, "run_times": {"relaxation_and_ground_state": ["The learned potential PET-MAD, first guess at the structure, which DFT may not use (10 atoms): 9 s on 4 vCPUs (AMD EPYC).", "r²SCAN single point, 11 runs (10 atoms): from 11 s (64 k-points, spin-polarised) to 31 s (288 k-points, spin-polarised, light settings) on 4 vCPUs (AMD EPYC), summing to 3.9 min.", "r²SCAN single point, 25 runs (spin-polarised): from 12 s (20 atoms, 144 k-points, light settings) to 3.2 min (40 atoms, 256 k-points) on 16 vCPUs (AMD EPYC), summing to 12 min.", "r²SCAN relaxation, 2 runs (spin-polarised, 5 steps): 13 s (10 atoms, 242 k-points) and 1.8 min (40 atoms, 66 k-points) on 16 vCPUs (AMD EPYC).", "r²SCAN single point, 2 runs (20 atoms, spin-polarised, light settings): 64 s (144 k-points) and 73 s (169 k-points) on 16 vCPUs (AMD EPYC).", "r²SCAN single point with band energies (20 atoms, 512 k-points, bands at 110 k-points, spin-polarised): 48 s on 16 vCPUs (AMD EPYC).", "r²SCAN single point with density of states (20 atoms, 100 k-points, 800-point k-mesh for the density of states, spin-polarised): 39 s on 16 vCPUs (AMD EPYC).", "r²SCAN+SOC single point with density of states (20 atoms, 100 k-points, 800-point k-mesh for the density of states): 2.1 min on 16 vCPUs (AMD EPYC).", "Together these used 5.4 vCPU-hours."]}}